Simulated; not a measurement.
{"formula": "Hf4TaZn3", "space_group": "P4/mmm", "property": "Bader charges", "method": {"name": "r²SCAN, with Bader's analysis of the density", "program": "our DFT code", "known_error": "In our tests on over 100 crystals, our DFT code's and VASP's mean charges of an element differed by 0.01 e in the median, and by about 0.3 e at most, in perchlorates, where our DFT code's match a calculation with all the electrons."}, "notes": ["Sites are numbered by element in the order of the structure's list, and are given only where an element's atoms differ by 0.05 e or more.", "A Bader charge is not an oxidation state: in a salt it's usually smaller, and in an alloy it also counts how the atoms share the space.", "Our own script averages the atoms' charges, and gives any maximum of the density on a bond between two like atoms of a non-metal or metalloid to those atoms.", "Electrons between the atoms, as in an electride, count as an atom's unless the density has a maximum there.", "The values leave out spin–orbit coupling."], "caution": "The crystal's structure or ground state is in some doubt; see the notes after the results.", "structure": {"cell": {"a": 3.278, "c": 13.692}, "sites": [["Hf", "2g", 0, 0, 0.134], ["Hf", "2g", 0, 0, 0.3789], ["Ta", "1c", 0.5, 0.5, 0], ["Zn", "1d", 0.5, 0.5, 0.5], ["Zn", "2h", 0.5, 0.5, 0.2583]], "relaxed_in": "r²SCAN", "starting_structure": "a calculated one from the Alexandria database"}, "values": {"mean_charges_e": {"Hf": 1.02, "Ta": -0.85, "Zn": -1.08}, "charges_of_unlike_sites_e": {"Hf1": 0.97, "Hf2": 1.08}, "mean_basin_volumes_Å3": {"Hf": 16.7, "Ta": 23.3, "Zn": 19.1}}, "ground_state": {"method": "r²SCAN", "program": "our DFT code", "energy_above_hull_meV_per_atom": 47, "magnetic_order": "antiferromagnetic"}, "notes_on_the_results": {"notes": ["The remaining notes are on the crystal's structure and ground state.", "Only some starts reach its moments, and DFT often gives such a metal moments that the real one lacks, so this one's may not be real."]}, "run_times": {"this_property": ["Our DFT code, r²SCAN single point with Bader charges (16 atoms, 324 k-points, spin-polarised): 64 s on 16 vCPUs (AMD EPYC)."]}}